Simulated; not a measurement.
{"formula": "Mg2SnO4", "space_group": "Imma", "property": "point defect", "of": {"defect": "Sb on Sn's site"}, "method": {"name": "HSE06 supercell at one k-point, with the atoms held where r²SCAN left them after a search in PBEsol, and corrected for its size", "program": "VASP 6.6.1, with our DFT code for the band gap and the permittivities, and pydefect 0.10.1 for the correction"}, "notes": ["Charges from +1 to −1 were calculated, in a supercell of 84 atoms whose images lie 10.5 Å apart. There, at one mean-value k-point, away from Γ, VASP relaxed eleven defect structures with PBEsol, and then, with r²SCAN, the best at each charge that the defect held. A relaxation stops, often at its first step in the second functional, once it is predicted to gain under 4 meV more in the first or 8 meV in the second, and that gain is counted. One that runs out of steps may have up to 50 meV left. The size correction (after Kumagai and Oba) uses a static permittivity of 7.5 to 8.8 by axis.", "Only the nearest neighbours are listed, so longer bonds may be left out.", "The remaining notes are on the crystal's structure and ground state.", "The gap in r²SCAN is typically 20 to 30% too narrow, by our tests."], "caution": "Some of these results are doubtful; see the notes after them.", "structure": {"cell": {"a": 6.046, "b": 6.216, "c": 8.596}, "sites": [["Mg", "4c", 0.25, 0.25, 0.25], ["Mg", "4e", 0, 0.25, 0.6371], ["Sn", "4a", 0, 0, 0], ["O", "8h", 0, 0.0181, 0.2357], ["O", "8i", 0.2334, 0.25, 0.0037]], "relaxed_in": "r²SCAN", "starting_structure": "a calculated one from the Materials Project"}, "values": {"host_band_gap_eV": 4.48, "stable_charges": [1, 0], "further_charges_may_be_stable": true, "transition_levels": [{"charges": "+1/0", "above_valence_band_eV": null, "below_conduction_band_eV": null}]}, "ground_state": {"method": "r²SCAN", "program": "our DFT code", "energy_above_hull_meV_per_atom": 10, "magnetic_order": "none"}, "notes_on_the_results": {"notes": ["VASP then ran HSE06 on two of the defect's structures and on the perfect cell, with the atoms held. Those are the states that were stable in r²SCAN or might become so, and the hybrid hasn't tested any other charge. The valence-band top is the perfect cell's highest level, moved by r²SCAN's step from its k-point to the true top, and the gap of 4.5 eV is HSE06's by our DFT code. These values leave out spin–orbit coupling, which hardly changes the ground state's gap.", "As the Fermi level rises through the gap, the defect's charge goes from +1 to 0. (+1/0) isn't settled: at a charge of 0, the study in r²SCAN, with self-interaction taken out, traps its electron, and the hybrid binds it less than that study does, and by under 0.6 eV if at all, on a structure from that study. It isn't known whether the defect can turn negative.", "Counting from the valence-band top, the study from r²SCAN's energies, in the same gap, has (+1/0) at 3.67 eV. That study's energy at a charge of 0 isn't plain r²SCAN's, whose self-interaction tends to spread a carrier. The trapped electron's energy is taken from its orbital, as calculated in the same structure without that carrier. Not all of that study's levels are settled.", "At a charge of +1, it has 6 O at 1.96 to 2.02 Å, where Sn had 6 O at 2.03 to 2.10 Å.", "With self-interaction taken out, the study in r²SCAN traps an electron 0.80 eV from the conduction-band bottom, at a charge of 0. Methods can differ by half an eV or more on such a carrier, even on one structure.", "These further numbers aren't settled. A state at a charge of 0 isn't counted, since a carrier is bound less than in r²SCAN with its self-interaction taken out. If it is counted, then by HSE06's own states, at +1 and 0, (+1/0) lies 0.08 eV inside the conduction band.", "No starting structure put a second electron into the first one's distortion, so a state with two may lie lower than any here, which would deepen its level or add one.", "HSE06 often makes so wide a gap too narrow, by a few tenths of an eV or, in the widest, by over 2 eV, so levels may lie further from one edge or both than is given, and one just inside the true gap may be missed.", "The remaining notes are on the crystal's structure and ground state.", "The crystal lies 10 meV per atom above another structure of this formula, one from Alexandria in space group P4_122."], "on_the_method": {"known_error": "Twenty donors' levels were 0.13 eV from measured ones on average, but the eight deeper than 0.1 eV were 0.3 off and the worst 1.2."}}, "run_times": {"this_property": ["Our DFT code, r²SCAN single point (14 atoms, 4×4×4 k-mesh): 9 s on 4 vCPUs (AMD EPYC).", "Our DFT code, HSE06 single point with band energies (14 atoms, 3×3×3 k-mesh, bands at 1 k-point): 14 s on 16 vCPUs (AMD EPYC).", "Our DFT code, r²SCAN single point with band energies (14 atoms, 5×5×5 k-mesh, bands at 4 k-points): 11 s on 4 vCPUs (AMD EPYC).", "Our DFT code, r²SCAN DFPT Γ-point phonons, permittivity and Born charges with their ground state (14 atoms, 4×4×4 k-mesh, further k-points of its own for the field's response): 23 s on 16 vCPUs (AMD EPYC).", "pydefect, finite-size charge corrections, 15 runs: 2 to 5 s each on 4 vCPUs (AMD EPYC), summing to 52 s.", "Its runs, timed or not, include those on the perfect crystal, and the semilocal search for the defect's structures."]}}